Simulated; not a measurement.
{"formula": "LiTlSiF6", "space_group": "P312", "property": "effective masses", "method": {"name": "r²SCAN without spin–orbit coupling or phonons, as the bare bands' conductivity masses, averaged over each edge's carriers at 300 K", "program": "The DFT code and BoltzTraP2 26.3.1", "known_error": "Without spin–orbit coupling, masses in compounds of Tl, Pb, Bi, Po or At can be far off, and in our tests on two lead chalcogenides were about four times the measured ones or more."}, "notes": ["A carrier's mass is the harmonic mean over directions.", "The distance to the next band is the least at one k-point, among the states within 0.1 eV of the edge.", "Spin–orbit coupling on its heavy atoms can change the masses markedly.", "Coordinates of k are in the reciprocal axes of the conventional cell.", "The remaining notes are on the crystal's structure and ground state.", "Without spin–orbit coupling, the gap in r²SCAN of a halide of Tl or Pb is typically about 10% too narrow.", "With spin–orbit coupling a gap in r²SCAN is usually too narrow, so it needn't be nearer the real one than the gap without."], "values": {"electron_mass_mₑ": 0.92, "electron_masses_by_direction_mₑ": {"in the ab plane": 0.74, "along c": 1.8}, "electron_density_of_states_mass_mₑ": 2.1, "effective_density_of_conduction_states_at_300_K_per_cm3": 7.7e+19, "conduction_bottom_at": "M", "distance_to_the_next_conduction_band_eV": 1.55, "hole_mass_mₑ": 1.4, "hole_masses_by_direction_mₑ": {"in the ab plane": 2.1, "along c": 0.87}, "hole_density_of_states_mass_mₑ": 2.4, "effective_density_of_valence_states_at_300_K_per_cm3": 9.4e+19, "valence_top_at": "near k = (0.33, 0.33, 0.17)", "distance_to_the_next_valence_band_eV": 1.32}, "structure": {"cell": {"a": 5.007, "c": 6.041}, "sites": [["Li", "1a", 0, 0, 0], ["Tl", "1d", "1/3", "2/3", 0.5], ["Si", "1e", "2/3", "1/3", 0], ["F", "6l", 0.3805, 0.0649, 0.8387]], "relaxed_in": "r²SCAN", "starting_structure": "a calculated one from the Alexandria database"}, "ground_state": {"method": "r²SCAN", "program": "dft", "energy_above_hull_meV_per_atom": 19, "magnetic_order": "none"}, "run_times": {"this_property": ["r²SCAN single point with band energies, 2 runs (9 atoms, 81 k-points): 5 s (bands at 1 k-point) and 10 s (bands at 55 k-points) on 4 vCPUs (Intel Xeon).", "r²SCAN single point with band energies, 4 runs (9 atoms, 81 k-points): from 6 s (bands at 269 k-points) to 10 s (bands at 320 k-points) on 16 vCPUs (Intel Xeon), summing to 30 s.", "BoltzTraP2, band interpolation and Boltzmann transport (9 atoms, 2 bands, 531 irreducible k-points): 5 s on 4 vCPUs (AMD EPYC).", "Together these used 9.3 vCPU-minutes."]}}